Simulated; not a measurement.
{"step": "Al(CH2CHCH2)I2* → Al(CH2CHCH2)I* + I*", "face": "Ni₂Al₃(10-11)", "about": "Part of a network of reactions for the thermal atomic layer deposition of Ni2Al3 on itself. The slab was cut from the crystal at rev-vdW-DF2's lattice (a = 4.023, c = 4.895 Å), and is 8.5 Å thick, with its lowest 56% of atoms held and Al outermost. In rev-vdW-DF2 it had the lowest surface energy of 27 endings of 9 low-index faces that aren't polar, each in its smallest cell, at chemical potentials midway between those of the film's equilibria with its two neighbouring solids. In rev-vdW-DF2's tests of this slab with Cl, CO and an adatom, a finer k-mesh than the energies' moved an energy of adsorption by up to 0.01 eV (0.9%), a wider cell (where the site was the same) by 0.01 eV (0.9%), and more held layers by 0.04 eV (2.9%), where the percentages are of those energies' mean size.", "method": "Plane-wave PAW DFT in our DFT code. rev-vdW-DF2 made the structures and vibrations, from starts that learned potentials proposed, and r²SCAN+rVV10, optB88-vdW and RPBE are single points on those structures. optB88-vdW is close kin to rev-vdW-DF2, so their agreement shows little, and RPBE has no dispersion, so it binds large fragments too weakly. A star marks what is adsorbed. Each fragment is alone in its cell on a clean face, where a film that grows is crowded and rough. Energies are electronic, with no zero-point energy unless they say so. The slab is Al60Ni30, with its lowest 50 atoms held, in a cell of 1.21 nm² by 27.5 Å, with a dipole correction. Its k-mesh is 2×2 shifted for structures and 3×3 for energies, which are extrapolated from a Gaussian smearing of 0.2 eV. Each energy had a search for lower electronic states. rev-vdW-DF2's also tested for a magnet, and the other methods have spin only where it found one. Wavenumbers are with the slab held still, so by the reduced mass the stretch of a bond to one of its atoms is too low, by up to about half where that atom is much the lighter. Reactants and products are each at their lowest found, and apart, from runs that aren't among those timed here. Free molecules and solids were relaxed in rev-vdW-DF2 too, in cells and meshes of their own, and each method has one cutoff for them and the slab. Atoms count as bonded within 1.22 times the sum of their covalent radii plus 0.1 Å, and hollows of different stacking aren't told apart.", "search": "The learned potential PET-MAD began 18 scans and 40 guesses with the bonds half made, and refined the lowest, which it also tried at 24 other places. Another learned potential climbed from 32 copies of the lowest tops. DFT tried 4 of the lowest paths, and a lower one may exist. Moves between sites and conformers are taken to be faster than the step. One calculator jumped between all these structures, which is the likely cause of any warning on its trajectory's energy.", "known_errors": ["Against 15 barriers of small molecules on Ru, Rh, Ir and NiAl, derived from measurements (three are those of functionals that match molecular beams, one of them RPBE), the mean absolute error was 0.41 eV (46% of the mean size) in rev-vdW-DF2, 0.50 (55%) in r²SCAN+rVV10, 0.35 (39%) in optB88-vdW and 0.16 (18%) in RPBE. On average rev-vdW-DF2 put the 7 from the gas 0.56 eV (77%) too low, the 5 splittings on the surface 0.29 eV (31%) too low and the 3 recombinations 0.28 eV (22%) too high. In rev-vdW-DF2, 29 differences between them of over 0.2 eV (0.87 on average) were 58% off, and 86% had the right sign. So rev-vdW-DF2 missed our pass mark (0.2 eV and 25%, with differences under 50% off and 85% right in sign). RPBE met it. Trends between faces are barely tested. No measured case had a halogen, a precursor or a large ligand, or was on Mo or a silicide.", "In all 26 whole reactions that were checked against tabulated enthalpies (of metal halides, carbonyls and RuO₄), all four methods put the way from the gaseous precursor to the film too far uphill, by a mean 1.6 to 1.9 eV a molecule (47% to 57% of the mean size). Their spread doesn't show this error, and how it's shared among the steps is unknown.", "A random 162 steps were searched again on PET-MAD alone, about three times as hard and from another seed. In rev-vdW-DF2 its top was over 0.1 eV lower (about 14% of a typical barrier) in 24, and that much higher in 11. Only 10 of the lower ones were converged saddles that lead to the products, and those were at most 0.5 eV lower.", "As a test of the program alone, VASP made r²SCAN+rVV10 single points on the same structures for 1099 steps of smaller fragments without spin. Its barriers differed from our DFT code's by a mean 0.004 eV (0.6% of their mean size), and by at most 0.03."], "outcome": "The top is a saddle that was converged on DFT's forces, with a negative curvature along its mode. DFT relaxations from its two sides gave the structures before and after it. Those could stop at 0.05 eV/Å, so either may be a shelf and no true minimum.", "top_above_the_reactants_eV": {"rev-vdW-DF2": 0.41, "r²SCAN+rVV10": 0.44, "optB88-vdW": 0.41, "RPBE": 0.32, "range": "0.12 eV, 30% of their mean size (0.03 eV without RPBE)"}, "top_above_the_free_molecule_eV": {"rev-vdW-DF2": -2.9, "r²SCAN+rVV10": -2.94, "optB88-vdW": -2.95, "RPBE": -1.66, "range": "1.29 eV, 49% of their mean size (0.05 eV without RPBE)", "signs": "agree"}, "reaction_energy_eV": {"rev-vdW-DF2": -0.37, "r²SCAN+rVV10": -0.49, "optB88-vdW": -0.32, "RPBE": -0.49, "range": "0.17 eV, 41% of their mean size (0.17 eV without RPBE)", "signs": "agree"}, "rates": {"about": "By transition-state theory, at kT/h over the highest in free energy of the top and the two sides, with no tunnelling, diffusion or count of equivalent paths. Where two fragments meet, a constant is per site, and is to be multiplied by both coverages. The adsorbate's atoms vibrate harmonically on a rigid slab, with imaginary modes and those under 50 cm⁻¹ raised to that, which understates the entropy of what is loosely bound.", "°C": [200, 300, 400], "forward": {"rev-vdW-DF2_zero_point_change_to_the_top_eV": 0.02, "rev-vdW-DF2_prefactor_over_the_top_at_300_°C_per_s": "2.7e+13", "log10_rate_constant_per_s": {"rev-vdW-DF2": [8.9, 9.7, 10.3], "r²SCAN+rVV10": [8.5, 9.4, 10.1], "optB88-vdW": [8.8, 9.7, 10.3], "RPBE": [9.8, 10.5, 11.0], "range": [1.3, 1.1, 0.9], "range_without_RPBE": [0.4, 0.3, 0.2]}}, "backward": {"rev-vdW-DF2_zero_point_change_to_the_top_eV": 0.02, "rev-vdW-DF2_prefactor_over_the_top_at_300_°C_per_s": "1.7e+13", "log10_rate_constant_per_s": {"rev-vdW-DF2": [4.7, 6.2, 7.3], "r²SCAN+rVV10": [3.1, 4.9, 6.1], "optB88-vdW": [5.2, 6.6, 7.6], "RPBE": [4.3, 5.9, 7.0], "range": [2.1, 1.7, 1.5], "range_without_RPBE": [2.1, 1.7, 1.5]}}, "from_the_gas": {"about": "Of an ideal gas that is trapped at every collision, and then either leaves or takes this step, on 15 sites a nm².", "collisions_per_site_and_s_at_10_Pa": [4500.0, 4100.0, 3800.0], "log10_chance_per_collision": {"rev-vdW-DF2": [0.0, 0.0, 0.0], "r²SCAN+rVV10": [0.0, 0.0, 0.0], "optB88-vdW": [0.0, 0.0, 0.0], "RPBE": [0.0, 0.0, 0.0], "range": [0.0, 0.0, 0.0], "range_without_RPBE": [0.0, 0.0, 0.0]}}}, "in_rev-vdW-DF2": {"apart": {"Al(CH2CHCH2)I2*": "Al to 1 Al; C to 1 Al (×2); I to 1 Al (×2)", "Al(CH2CHCH2)I*": "Al to 4 Al; C to 1 Al (×2); I to 1 Al", "I*": "I to 2 Al"}, "along_the_path": {"before": {"eV_against_the_top_on_the_structures_mesh": -0.09, "parting_Al1–I10_Å": 2.75, "bonded": "Al to 1 Al; C to 1 Al; I to 1 Al (×2)"}, "top": {"eV_against_the_top_on_the_structures_mesh": 0.0, "parting_Al1–I10_Å": 3.17, "bonded": "Al to 2 Al; C to 1 Al; I to 1 Al (×2)"}, "after": {"eV_against_the_top_on_the_structures_mesh": -0.23, "parting_Al1–I10_Å": 4.42, "bonded": "Al to 2 Al; C to 1 Al; I to 2 Al; I to 1 Al"}}, "at_the_top": {"bonds_to_the_slab_Å": {"Al1–Al(s)": [2.46, 2.98], "C7–Al(s)": [2.25], "I10–Al(s)": [2.75], "I11–Al(s)": [2.87]}, "own_bonds_Å": {"Al1–C2": 2.06, "C2–C5": 1.44, "C5–C7": 1.4, "Al1–I10": 3.17, "Al1–I11": 2.75}, "bader_charge_e": -1.52, "bader_charges_e": {"Al1": 0.79, "C2": -0.56, "C5": -0.03, "C7": -0.42, "I10": -0.71, "I11": -0.74}, "work_function_eV": {"clean": 3.87, "with_it": 3.94}, "largest_move_of_a_slab_atom_Å": 0.33, "wavenumbers_cm-1": "89i 24 35 41 52 67 81 99 113 128 164 223 256 330 413 513 651 697 773 893 932 974 984 1195 1227 1354 1419 1482 2966 2977 3019 3040 3062", "structure_Å": "Al1 0.00 0.00 2.26; C2 1.00 1.11 3.67; H3 1.22 0.36 4.43; H4 0.27 1.86 4.02; C5 2.17 1.66 3.04; H6 3.06 1.02 3.01; C7 2.27 2.92 2.44; H8 1.48 3.65 2.65; H9 3.27 3.36 2.36; I10 1.19 -2.89 2.81; I11 -2.54 -0.84 2.91; Al(s) -0.56 1.93 0.06; Al(s) 0.22 -0.64 -0.10; Al(s) 2.09 2.55 0.23; Al(s) 0.78 -3.54 0.17; Al(s) -2.66 -1.52 0.13"}}, "notes": ["No barrier was sought between the gas and its adsorbed state."], "run_times": ["a search for a fragment's poses with the learned potential PET-MAD (101 atoms): 1,057 s on 16 vCPUs (Intel Xeon).", "a search for a step's saddles with the learned potential PET-MAD (101 atoms): 660 s on 16 vCPUs (Intel Xeon).", "rev-vdW-DF2 search for a saddle and its ends in our DFT code, with the learned potential PET-MAD choosing the steps, 2 runs (101 atoms): 247 to 1,030 s each on 16 vCPUs (AMD EPYC, Intel Xeon).", "rev-vdW-DF2 relaxation of a slab in our DFT code (90 atoms): 31 s on 16 vCPUs (AMD EPYC).", "rev-vdW-DF2 single point on a slab in our DFT code, with a search for lower electronic states, 3 runs (90 to 101 atoms): 22 to 587 s each on 16 vCPUs (AMD EPYC, Intel Xeon).", "r²SCAN+rVV10 single point on a slab in our DFT code, with a search for lower electronic states, 2 runs (90 to 101 atoms): 209 to 327 s each on 16 vCPUs (Intel Xeon).", "optB88-vdW single point on a slab in our DFT code, with a search for lower electronic states, 2 runs (90 to 101 atoms): 55 to 123 s each on 16 vCPUs (AMD EPYC, Intel Xeon).", "RPBE single point on a slab in our DFT code, with a search for lower electronic states, 2 runs (90 to 101 atoms): 62 to 205 s each on 16 vCPUs (Intel Xeon).", "searches for saddles and their ends with a learned potential, and not DFT (101 atoms): 15 s on one shared H100.", "rev-vdW-DF2 force constants of an adsorbate by finite differences in our DFT code, 2 runs (101 atoms): 994 to 1,315 s each on 16 vCPUs (AMD EPYC, Intel Xeon)."]}